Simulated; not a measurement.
{"formula": "BaIr3Si2", "space_group": "P6/mmm", "property": "plasma frequency and Fermi velocity", "method": {"name": "r²SCAN", "program": "The DFT code and BoltzTraP2 26.3.1", "known_error": "In our tests on 28 metals, its plasma frequencies missed the measured ones by 13% in the median and were mostly too high, most of all in the magnets Fe and FeSn, at 1.7 and 2.6 times the measured."}, "notes": ["BoltzTraP2 interpolated the bands from 1064 irreducible k-points. The sums over the Fermi surface are at 300 K, without spin–orbit coupling. The plasma frequency is Drude's, unscreened. All electrons are taken to have one mean free path λ, which isn't calculated. Correlations that make electrons heavier are left out."], "structure": {"cell": {"a": 5.816, "c": 3.577}, "sites": [["Ba", "1a", 0, 0, 0], ["Ir", "3g", 0.5, 0, 0.5], ["Si", "2c", "1/3", "2/3", 0]], "relaxed_in": "r²SCAN", "starting_structure": "a calculated one from the Alexandria database"}, "values": {"plasma_frequency_eV": 5.08, "rms_fermi_velocity_1e5_m_per_s": 7.44, "resistivity_times_mean_free_path_1e-16_ohm_m2": 16.1, "lowest_plasma_frequency_eV": 2.92, "highest_plasma_frequency_eV": 7.76, "resistivity_times_mean_free_path_along_best_axis_1e-16_ohm_m2": 7.76, "resistivity_times_mean_free_path_along_worst_axis_1e-16_ohm_m2": 35.1}, "ground_state": {"method": "r²SCAN", "program": "dft", "energy_above_hull_meV_per_atom": 73, "magnetic_order": "none"}, "notes_on_the_results": {"notes": ["The plasma frequency is 2.92 eV in the ab plane and 7.76 along c, with a root mean square of 5.08. On their own k-mesh, these sums have 0.31 states per eV and atom at the Fermi level.", "The resistivity times λ is 35.1 × 10⁻¹⁶ Ω m² in the ab plane and 7.76 along c, with a harmonic mean of 16.1."]}, "run_times": {"this_property": ["r²SCAN single point with band energies, 5 runs (6 atoms, 539 k-points): from 9 s (bands at 70 k-points) to 21 s (bands at 320 k-points) on 4 vCPUs (AMD EPYC), summing to 77 s.", "r²SCAN single point with band energies, 2 runs (6 atoms, 539 k-points): 8 s (bands at 420 k-points) and 10 s (bands at 1,064 k-points) on 16 vCPUs (AMD EPYC).", "BoltzTraP2, band interpolation and Boltzmann transport, 4 runs (6 atoms, 5 bands): from 8 s (70 irreducible k-points) to 16 s (1,064 irreducible k-points) on 4 vCPUs, summing to 43 s.", "Together these used 13 vCPU-minutes."]}}